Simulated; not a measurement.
{"formula": "La2AgBiS5", "space_group": "Pnma", "property": "band gap under pressure", "method": {"name": "r²SCAN, from cells of slightly less and more volume with the shape and atoms relaxed, at 0 K", "program": "dft", "known_error": "In our tests of r²SCAN on nine mostly stiff crystals without moments, the gap's dE/d ln V was on average 1.0 eV from the measured one and its dE/dP 7 meV per GPa, though a soft crystal's error per GPa can be many times that."}, "notes": ["The slopes leave out spin–orbit coupling, which can change them.", "The remaining notes are on the crystal's structure and ground state.", "r²SCAN puts Cu's and Ag's filled d levels too high, so such a compound's gap is typically 0.6 to 1.1 eV too narrow, and can close.", "With spin–orbit coupling a gap in r²SCAN is usually too narrow, so it needn't be nearer the real one than the gap without."], "caution": "Some of these results are doubtful; see the notes after them.", "structure": {"cell": {"a": 12.074, "b": 4.033, "c": 17.684}, "sites": [["Ag", "4c", 0.1057, 0.25, 0.0061], ["La", "4c", 0.1217, 0.25, 0.405], ["La", "4c", 0.4583, 0.25, 0.3182], ["Bi", "4c", 0.2022, 0.25, 0.6375], ["S", "4c", 0.2, 0.25, 0.8817], ["S", "4c", 0.2416, 0.25, 0.2318], ["S", "4c", 0.3903, 0.25, 0.0299], ["S", "4c", 0.4214, 0.25, 0.5928], ["S", "4c", 0.49, 0.25, 0.8021]], "relaxed_in": "r²SCAN", "starting_structure": "a guess, made by putting other elements into another crystal's structure, and relaxing or resizing it with learned potentials"}, "values": {"gap_slope_with_pressure_meV_per_GPa": -17.7, "gap_slope_with_log_volume_eV": 1.16, "least_direct_gap_slope_with_log_volume_eV": 1.32, "hydrostatic_bulk_modulus_GPa": 65.5}, "ground_state": {"method": "r²SCAN", "program": "dft", "energy_above_hull_meV_per_atom": 0, "band_gap_eV": 1.54, "band_gap_with_spin_orbit_eV": 1.36, "magnetic_order": "none"}, "notes_on_the_results": {"notes": ["With 2% less and more volume (steps of 0.02 in ln V), and the shape and atoms relaxed, the pressure changes by +1.37 and −1.25 GPa, which is a bulk modulus of 65.5 GPa. Each 1% of volume changes a by 0.48%, b by 0.18% and c by 0.34%.", "The r²SCAN gap changes by −21 meV when squeezed and by +26 meV when stretched, so dE/d ln V is 1.16 eV and dE/dP is −17.7 meV per GPa.", "The least direct gap changes by −24 meV when squeezed and by +29 meV when stretched, so its dE/d ln V is 1.32 eV and its dE/dP is −20.1 meV per GPa.", "Its elastic constants didn't settle whether the structure is mechanically stable, and these results are for it with its symmetry kept.", "The remaining notes are on the crystal's structure and ground state.", "The ground state's band edges weren't searched for again with spin–orbit coupling, so its gap with that may be too wide."]}, "run_times": {"this_property": ["r²SCAN relaxation in a fixed cell, 6 runs (36 atoms, 60 k-points): from 50 s (3 steps) to 2.2 min (6 steps) on 16 vCPUs (Intel Xeon), summing to 9.2 min.", "r²SCAN single point with band energies, 3 runs (36 atoms, 12 k-points, bands at 23 k-points): 26 to 34 s each on 16 vCPUs (Intel Xeon), summing to 90 s.", "Together these used 2.8 vCPU-hours."]}}